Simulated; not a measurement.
{"formula": "PtCu4Au2", "space_group": "I4/mmm", "property": "plasma frequency and Fermi velocity", "method": {"name": "r²SCAN", "program": "The DFT code and BoltzTraP2 26.3.1", "known_error": "In our tests on 28 metals, its plasma frequencies missed the measured ones by 13% in the median and were mostly too high, most of all in the magnets Fe and FeSn, at 1.7 and 2.6 times the measured."}, "notes": ["BoltzTraP2 interpolated the bands from 452 irreducible k-points. The sums over the Fermi surface are at 300 K, without spin–orbit coupling. The plasma frequency is Drude's, unscreened. All electrons are taken to have one mean free path λ, which isn't calculated. Correlations that make electrons heavier are left out."], "structure": {"cell": {"a": 5.465, "c": 7.118}, "sites": [["Pt", "2a", 0, 0, 0], ["Cu", "8f", 0.25, 0.25, 0.25], ["Au", "4c", 0, 0.5, 0]], "relaxed_in": "r²SCAN", "starting_structure": "a calculated one from the Alexandria database"}, "values": {"plasma_frequency_eV": 5.77, "rms_fermi_velocity_1e5_m_per_s": 7.86, "resistivity_times_mean_free_path_1e-16_ohm_m2": 12.3, "lowest_plasma_frequency_eV": 5.63, "highest_plasma_frequency_eV": 6.03, "resistivity_times_mean_free_path_along_best_axis_1e-16_ohm_m2": 11.0, "resistivity_times_mean_free_path_along_worst_axis_1e-16_ohm_m2": 13.0}, "ground_state": {"method": "r²SCAN", "program": "dft", "energy_above_hull_meV_per_atom": 91, "magnetic_order": "none"}, "notes_on_the_results": {"notes": ["The plasma frequency is 5.63 eV in the ab plane and 6.03 along c, with a root mean square of 5.77. On their own k-mesh, these sums have 0.31 states per eV and atom at the Fermi level.", "The resistivity times λ is 13.0 × 10⁻¹⁶ Ω m² in the ab plane and 11.0 along c, with a harmonic mean of 12.3."]}, "run_times": {"this_property": ["r²SCAN single point with band energies, 2 runs (7 atoms, 432 k-points): 19 s (bands at 75 k-points) and 44 s (bands at 183 k-points) on 4 vCPUs (Intel Xeon).", "r²SCAN single point with band energies, 3 runs (7 atoms, 432 k-points): from 11 s (bands at 320 k-points) to 17 s (bands at 452 k-points) on 16 vCPUs (Intel Xeon), summing to 43 s.", "BoltzTraP2, band interpolation and Boltzmann transport, 3 runs (7 atoms, 4 bands): from 10 s (183 irreducible k-points) to 12 s (452 irreducible k-points) on 4 vCPUs (Intel Xeon), summing to 34 s.", "Together these used 18 vCPU-minutes."]}}